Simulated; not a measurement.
{"formula": "Sc2Ni5AlB2", "space_group": "P4/mbm", "property": "relaxed structure and formation energy", "method": {"name": "r²SCAN", "program": "dft", "known_error": "On alloys and other crystals with few anions or none in our tests, it missed measured formation enthalpies by 0.05 eV per atom and volumes by 1.5% on average. Its competing phases and elements may have used any of our builds. Put on one zero, their energies agreed within 0.13 meV per atom in nine of ten, but about one magnetic run in fifty ended in another state."}, "notes": ["A learned potential took the relaxation's first steps, and DFT finished it. No distortion of lower symmetry was looked for, except any that an order of spins or orbitals brings, so the crystal may be unstable against one.", "The hull is built from a list of measured and predicted phases of these elements, in the same method. Most of those were relaxed by a learned potential and then loosely by DFT, which in a few left the potential's cell as it was.", "In our tests the cohesive energies of 22 transition metals missed by 0.4 eV per atom on average, and a compound carries its elements' errors in proportion.", "The states at the Fermi level are averaged over about 0.1 eV.", "A label such as Ni1 counts that element's sites, in the structure's order.", "Our list of phases has no other structure of this formula, so none was compared."], "structure": {"cell": {"a": 8.722, "c": 3.029}, "sites": [["Sc", "4g", 0.1784, 0.6784, 0], ["Ni", "2c", 0, 0.5, 0.5], ["Ni", "8j", 0.0675, 0.2254, 0.5], ["Al", "2a", 0, 0, 0], ["B", "4g", 0.3825, 0.8825, 0]], "relaxed_in": "r²SCAN", "before_relaxation": {"source": "a calculated one from the Alexandria database", "space_group": "P4/mbm", "cell": {"a": 8.8, "c": 3.042}, "sites": [["Sc", "4g", 0.1786, 0.6786, 0], ["Ni", "2c", 0, 0.5, 0.5], ["Ni", "8j", 0.067, 0.225, 0.5], ["Al", "2a", 0, 0, 0], ["B", "4g", 0.3832, 0.8832, 0]]}}, "values": {"formation_energy_eV_per_atom": -0.56, "energy_above_hull_meV_per_atom": 52, "cohesive_energy_eV_per_atom": 5.29, "band_gap_eV": 0.0, "states_at_fermi_level_per_eV_per_atom": 0.7, "unenhanced_sommerfeld_coefficient_mJ_per_K2_per_mol_of_atoms": 1.64, "density_g_per_cm3": 6.23, "volume_Å3_per_atom": 11.52, "magnetic_order": "none", "dimensions_of_bonding": 3, "is_polar": false, "nearest_neighbours_Å": {"Ni–B": 2.09, "Sc–B": 2.52, "Ni–Al": 2.55}, "neighbours": {"Sc": "3 B (1 at 2.52 and 2 at 2.64 Å), 10 Ni (2 at 2.67, 4 at 2.72 and 4 at 2.76 Å), 2 Sc at 3.03 Å and 2 Al at 3.21 Å", "Ni1": "4 B at 2.10 Å, 4 Ni at 2.47 Å and 4 Sc at 2.67 Å", "Ni2": "2 B at 2.09 Å (93° apart), 2 Ni at 2.47 and 2.55 Å, 2 Al at 2.55 Å and 4 Sc (2 at 2.72 and 2 at 2.76 Å)", "Al": "8 Ni at 2.55 Å, 2 Al at 3.03 Å and 4 Sc at 3.21 Å", "B": "6 Ni (4 at 2.09 and 2 at 2.10 Å) and 3 Sc (1 at 2.52 and 2 at 2.64 Å) [BNi₆Sc₃ tricapped trigonal prism]"}, "lowest_mixture_of_other_formulas": [{"formula": "Sc3Ni7B2", "space_group": "P6_3/mmc", "share_of_atoms": 0.6, "formation_energy_eV_per_atom": -0.551, "structure_is_by_analogy": true}, {"formula": "NiAl", "space_group": "Pm-3m", "share_of_atoms": 0.2, "formation_energy_eV_per_atom": -0.676, "structure_is_from": "the Materials Project"}, {"formula": "ScB2", "space_group": "P6/mmm", "share_of_atoms": 0.128, "formation_energy_eV_per_atom": -0.903, "structure_is_from": "the Materials Project"}, {"formula": "Sc3Ni20B6", "space_group": "Fm-3m", "share_of_atoms": 0.072, "formation_energy_eV_per_atom": -0.429, "structure_is_from": "the Materials Project"}], "energy_above_that_mixture_meV_per_atom": 52}, "notes_on_the_results": {"notes": ["The formation energy is relative to hcp Sc (ferromagnetic in r²SCAN, unlike the real metal; the moments lower that metal by about 40 meV per Sc atom), ferromagnetic fcc Ni, fcc Al and α-rhombohedral B.", "No lower state came from starting with parallel or opposed spins."]}, "run_times": {"relaxation_and_ground_state": ["The learned potential PET-OMat, first guess at the structure, which DFT may not use (20 atoms): 8 s on 4 vCPUs (AMD EPYC).", "r²SCAN single point, 6 runs (20 atoms): from 19 s (144 k-points, light settings) to 50 s (352 k-points) on 4 vCPUs (Intel Xeon), summing to 3.5 min.", "r²SCAN single point, 6 runs (spin-polarised, light settings): from 11 s (20 atoms, 144 k-points) to 34 s (40 atoms, 72 k-points) on 16 vCPUs, summing to 2.1 min.", "r²SCAN relaxation, 2 runs (20 atoms): 9 s (162 k-points, 6 steps) and 27 s (352 k-points, 4 steps) on 16 vCPUs.", "r²SCAN single point with band energies (20 atoms, 224 k-points, bands at 125 k-points): 28 s on 16 vCPUs (Intel Xeon).", "Together these used 65 vCPU-minutes."]}}